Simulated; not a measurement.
{"what": "The passage of one H atom through graphene with a divacancy.", "series": ["Non-metal atoms through graphene with a divacancy (the atom changes)", "H atoms through openings in graphene (the opening changes)", "H atoms through sheets with a divacancy (the sheet changes)"], "method": "Plane-wave PAW DFT in VASP 6.6.1, with Gaussian smearing of 0.05 eV, and a correction of the energy for the cell's dipole. Structures, and every value that names no other method, are from r²SCAN+rVV10 on a shifted 2×2 k-mesh, at its own lattice constant. Structures, paths and vibrations are on quicker settings (450 eV, coarser grids and softer datasets), and the values under energies are single points at 500 eV. At each minimum and top the next lower total moment was tried too. So was the next higher, if the free guest and the empty sheet have that much, if moments were opposed, or if the gap for turning a spin was under 1.2 eV. Where a low-lying state had two or more unpaired electrons on separate atoms, one start with those opposed was tried as well. The values of HSE06+D3(BJ), rev-vdW-DF2, RPBE+D3(0) are single points at those structures, from r²SCAN+rVV10's lowest spin state and any of another total within 0.4 eV, and not their own minima or saddles. D3 is added by the library dftd3, with no three-body term. Each value under energies includes the change that r²SCAN+rVV10 gave on a shifted 4×4 k-mesh. The periodic cell is neutral, with one guest, and the sheet free-standing, with no substrate or field. Spin is collinear, with no spin–orbit coupling. Energies are static, with no zero-point or thermal terms, except where they say so.", "search": "The learned potential PET-MAD-S 1.6 proposed the structures: it dropped the atom on up to ten spots of each face (or of one, where they're alike) and put it at 16 random places in the sheet, all within 2.5 Å of the defect's middle, and relaxed 1 way through, of which 1 had its minima relaxed in DFT. The minima and tops given here were then relaxed in r²SCAN+rVV10, with every atom free and the cell fixed, by our own optimiser. A hop's images were roughly relaxed across it, each with a spring to its proposed place, and its saddle was then converged with no spring. A saddle's order was tested only in the guest's own vibrations. The atom was also dropped into the widest channel in r²SCAN+rVV10 itself, and straight over the potential's best landing if that lay within the sheet and no other drop had reached it. The potential disfavours an unbonded atom, so DFT also tried it in the widest straight channel, which promised no lower way. The path is the lowest over all those hops, which may be joined through copies by symmetry. Hops that looked far lower than the highest weren't climbed. No path was tried on which the atom stays behind in place of one of the sheet's, or carries one away, so a lower route may exist.", "lab_check": "This kind missed its only measured barrier: r²SCAN+rVV10 gives 4.2 eV for H through flat graphene, four times the 1.0 eV that one lab infers for it (Sun et al., arXiv:1912.09220), perhaps of another process. H's binding to graphene is within 3% of a value inferred from its lifetime on graphite, and Si's bond in graphene's vacancy within 4% of its imaged length. Six of seven observed sites or moments are right. The exception is H on h-BN, which is seen on B in a thin film, and here rests unbonded. Nothing is checked for the chalcogenides, or for a barrier at a defect.", "known_errors": "The search can miss a lower path or minimum. Two random cases that were searched again, harder and from another seed, gave the same within 1 meV, which is too few to say how often. The cell's size is still untested for atoms. The other functionals are at the main one's lattice constant, so part of their spread is strain. In graphene and h-BN, RPBE gains about 0.8 eV for each Å by which the sheet's bonds lengthen in all, which can be most of a low barrier, and rev-vdW-DF2 a third of that. ", "definitions": "A minimum counts if the guest has pulled none of the sheet's atoms from its place and lies within 3.3 Å of the defect's axis, or else only where no other was found. A landing is the lowest such one that an atom dropped from that side relaxed into, which can lie within the sheet, or any lower one on the paths at over 0.5 Å from the middle on that side, if the way from there has the same top. A barrier is the path's top over that landing, so it leaves out the energy to get away again afterwards. The binding energy is the free atom's and the empty sheet's, less that of the deepest minimum that counts, which needn't lie on the path. A height is over the sheet's middle plane, as that lies about the atom. ", "empty_sheet": {"cell": "C70", "lattice_constant_A": 2.456, "faces_are_alike": true, "widest_straight_channel_radius_to_the_nuclei_A": 1.77, "buckling_A": 0.0, "cell_moment_muB": 0, "about": "It was relaxed from the lowest form that an earlier search, in our DFT code, had found from starts near the plain cut. One whose atoms have hopped to other sites could be lower.", "largest_move_as_the_opening_relaxed_A": 0.34}, "free_atom_moment_muB": {"r²SCAN+rVV10": 1.0, "HSE06+D3(BJ)": 1.0, "rev-vdW-DF2": 1.0, "RPBE+D3(0)": 1.0}, "outcome": "A trap lies on the path, out of which the atom has to climb about 0.4 eV in r²SCAN+rVV10, more than the barrier from above. In r²SCAN+rVV10 the top lies 2.3 eV under the free atom, so the barrier and any rate are only those of moving between two bound sites, and not of getting free. In r²SCAN+rVV10 the opening holds the atom 1.9 eV more tightly than the perfect sheet's face does, so getting away costs more than passing.", "energies": {"barrier_from_above_eV": {"r²SCAN+rVV10": 0.08, "HSE06+D3(BJ)": 0.13, "rev-vdW-DF2": 0.16, "RPBE+D3(0)": 0.21}, "binding_energy_eV": {"r²SCAN+rVV10": 2.71, "HSE06+D3(BJ)": 2.66, "rev-vdW-DF2": 2.32}, "top_over_the_free_atom_eV": {"r²SCAN+rVV10": -2.3, "HSE06+D3(BJ)": -2.18, "rev-vdW-DF2": -2.26, "RPBE+D3(0)": -2.07}, "top_over_the_deepest_minimum_eV": {"r²SCAN+rVV10": 0.41, "HSE06+D3(BJ)": 0.47}, "deepest_minimum_over_half_a_molecule_of_H₂_eV": {"r²SCAN+rVV10": -0.38, "HSE06+D3(BJ)": -0.4}, "top_over_half_a_molecule_of_H₂_eV": {"r²SCAN+rVV10": 0.03, "HSE06+D3(BJ)": 0.08, "rev-vdW-DF2": 0.16, "RPBE+D3(0)": 0.22}, "deepest_minimum_over_an_adatom_on_the_perfect_sheet_eV": {"r²SCAN+rVV10": -1.86, "HSE06+D3(BJ)": -1.89, "rev-vdW-DF2": -1.37}, "top_over_an_adatom_on_the_perfect_sheet_eV": {"r²SCAN+rVV10": -1.44, "HSE06+D3(BJ)": -1.41, "rev-vdW-DF2": -1.32, "RPBE+D3(0)": -1.24}}, "the_guest's_vibrations_per_cm": {"about": "Harmonic, and negative where imaginary. The sheet is held still, so the top's lowest, which is taken as the one along the path, can be real. Those under about 100, or 200 for H, are within the noise.", "at_the_landing_from_above": [990, 1122, 2845], "at_the_top": [778, 1141, 2940]}, "what_zero_point_energy_would_add_to_the_barrier_eV": -0.05, "landing_from_above": {"height_A": 1.28, "nearest_neighbours_A": {"C": [1.1]}, "moment_in_the_guest's_paw_sphere_muB": 0.0, "guest_bader_charge_e": 0.1, "largest_move_of_a_sheet_atom_A": 0.35, "cell_moment_muB": 0}, "deepest_minimum": {"height_A": 0.01, "nearest_neighbours_A": {"C": [1.1]}, "moment_in_the_guest's_paw_sphere_muB": 0.01, "guest_bader_charge_e": 0.13, "largest_move_of_a_sheet_atom_A": 0.41, "sheet_bonds_opened": ["C–C from 1.80 to 2.58 Å"], "cell_moment_muB": {"r²SCAN+rVV10": 1.0, "HSE06+D3(BJ)": 1.0, "rev-vdW-DF2": 1.0, "RPBE+D3(0)": 1.0}}, "top_of_the_path": {"height_A": 1.17, "nearest_neighbours_A": {"C": [1.09]}, "moment_in_the_guest's_paw_sphere_muB": 0.02, "guest_bader_charge_e": 0.09, "largest_move_of_a_sheet_atom_A": 0.42, "cell_moment_muB": {"r²SCAN+rVV10": 1.0, "HSE06+D3(BJ)": 1.0, "rev-vdW-DF2": 0.0, "RPBE+D3(0)": 0.0}, "about_the_moments": "On the finer k-mesh r²SCAN+rVV10 gives the cell 0.77 μB, so these moments come partly from the coarser one.", "energy_of_deforming_the_sheet_alone_eV": 0.97}, "held_in_the_widest_channel": {"about": "In r²SCAN+rVV10 on the quicker settings, with the atom held at the height at which that is narrowest, and all else roughly relaxed on a spring. It needn't be a minimum or a saddle.", "over_the_free_atom_eV": 0.08}, "path": {"about": "From above to below, in r²SCAN+rVV10 on the quicker settings and the coarser mesh. Energies count from the landing from above, and the images' include the smearing's entropy. Images are only roughly relaxed, on springs, and can lie a few per cent over a saddle. Of two humps in a hop that mirror each other only one was climbed.", "steps": [{"minimum_eV": 0.0, "height_A": 1.28, "nearest_neighbours_A": {"C": [1.1]}}, {"hop": "climbed", "top_eV": 0.1, "images_height_A": [1.28, 1.17, 1.0, 0.76, 0.49, 0.25, 0.34, 0.25, 0.01], "images_eV": [0.0, 0.1, -0.13, -0.24, -0.29, -0.2, -0.17, -0.3, -0.3], "images_cell_moment_muB": [0.0, 1.0, 1.0, 1.0, 1.0, 1.0, 1.0, 1.0, 1.0], "its_dips_relaxed": [{"minimum_eV": -0.3, "height_A": 0.27, "nearest_neighbours_A": {"C": [1.09]}}]}, {"minimum_eV": -0.3, "height_A": 0.01, "nearest_neighbours_A": {"C": [1.1]}}, {"hop": "a copy of another by symmetry", "top_eV": 0.1, "images_height_A": [-0.01, -0.25, -0.34, -0.25, -0.49, -0.76, -1.0, -1.17, -1.28], "images_eV": [-0.3, -0.3, -0.17, -0.2, -0.29, -0.24, -0.13, 0.1, 0.0], "images_cell_moment_muB": [1.0, 1.0, 1.0, 1.0, 1.0, 1.0, 1.0, 1.0, 0.0], "its_dips_relaxed": [{"minimum_eV": -0.3, "height_A": -0.27, "nearest_neighbours_A": {"C": [1.09]}}]}, {"minimum_eV": 0.0, "height_A": -1.28, "nearest_neighbours_A": {"C": [1.1]}}], "crosses_this_far_from_the_axis_A": 1.0}, "structures": {"about": "Cartesian positions in Å, from r²SCAN+rVV10, of the guest and then of 24 of the sheet's atoms about its way.", "cell": [[14.737, 0.0, 0.0], [-7.368, 12.762, 0.0], [0.0, 0.0, 14.0]], "empty": ["C -1.94 2.46 0.00", "C -0.87 1.54 0.00", "C 1.89 -3.87 0.00", "C 0.87 -1.54 0.00", "C 1.94 -2.46 0.00", "C 1.77 0.02 0.00", "C 3.10 -0.45 0.00", "C 0.43 2.20 0.00", "C 1.69 1.47 0.00", "C 0.53 3.72 0.00", "C 3.20 -1.85 0.00", "C 4.39 -2.53 0.00", "C 4.29 0.30 0.00", "C 2.95 2.32 0.00", "C 4.24 1.71 0.00", "C -1.78 -4.49 0.00", "C -2.95 -2.32 0.00", "C -3.10 0.45 0.00", "C -1.77 -0.02 0.00", "C -3.20 1.85 0.00", "C -0.53 -3.72 0.00", "C 0.64 -4.52 0.00", "C -1.69 -1.47 0.00", "C -0.43 -2.20 0.00"], "landing_from_above": ["H 0.76 -1.24 1.42", "C -1.94 2.45 -0.01", "C -0.88 1.51 -0.01", "C 1.89 -3.86 0.13", "C 0.85 -1.50 0.35", "C 1.96 -2.47 0.18", "C 1.80 0.06 -0.02", "C 3.10 -0.44 -0.01", "C 0.44 2.20 -0.01", "C 1.71 1.51 0.00", "C 0.53 3.71 -0.01", "C 3.19 -1.85 0.06", "C 4.39 -2.54 0.02", "C 4.30 0.31 -0.03", "C 2.96 2.34 -0.01", "C 4.24 1.72 -0.02", "C -1.79 -4.50 -0.01", "C -2.97 -2.33 -0.05", "C -3.09 0.45 -0.03", "C -1.74 0.01 -0.02", "C -3.20 1.85 -0.02", "C -0.55 -3.72 0.03", "C 0.63 -4.53 0.09", "C -1.69 -1.50 -0.02", "C -0.50 -2.24 0.03"], "deepest_minimum": ["H 0.97 -0.21 0.01", "C -1.88 2.45 0.00", "C -0.76 1.63 0.00", "C 1.86 -3.92 0.00", "C 0.66 -1.90 0.00", "C 1.88 -2.51 0.00", "C 1.91 0.35 0.01", "C 3.10 -0.36 0.00", "C 0.52 2.33 0.00", "C 1.83 1.72 0.00", "C 0.56 3.81 0.00", "C 3.11 -1.79 0.00", "C 4.32 -2.49 0.00", "C 4.32 0.35 0.00", "C 3.05 2.47 0.00", "C 4.29 1.77 0.00", "C -1.84 -4.59 0.00", "C -3.02 -2.39 0.00", "C -3.07 0.41 0.00", "C -1.79 -0.16 0.00", "C -3.14 1.81 0.00", "C -0.61 -3.88 0.00", "C 0.62 -4.60 0.00", "C -1.77 -1.61 0.00", "C -0.59 -2.44 0.00"], "top_of_the_path": ["H 0.70 -1.05 1.29", "C -1.92 2.45 -0.01", "C -0.83 1.55 -0.02", "C 1.88 -3.88 0.11", "C 0.75 -1.66 0.39", "C 1.93 -2.48 0.22", "C 1.86 0.19 -0.12", "C 3.10 -0.42 -0.01", "C 0.47 2.25 -0.04", "C 1.75 1.59 -0.06", "C 0.54 3.75 -0.03", "C 3.15 -1.83 0.11", "C 4.36 -2.52 0.07", "C 4.31 0.32 -0.01", "C 3.00 2.39 -0.05", "C 4.26 1.73 -0.04", "C -1.81 -4.53 -0.03", "C -2.98 -2.35 -0.02", "C -3.08 0.43 -0.01", "C -1.76 -0.06 0.00", "C -3.17 1.83 -0.01", "C -0.57 -3.78 0.01", "C 0.63 -4.55 0.06", "C -1.72 -1.54 0.02", "C -0.53 -2.32 0.08"]}, "run_times": ["r²SCAN+rVV10 relaxations of the perfect sheet's unit in VASP, at eight lattice constants (2 atoms): 292 s on 8 vCPUs (AMD EPYC).", "r²SCAN+rVV10 relaxation in VASP, with any trials of other spin states, 7 runs (70 to 71 atoms): 962 to 5,586 s each on 16 vCPUs (AMD EPYC, Intel Xeon).", "a search for resting places and paths, by the learned potential PET-MAD-S 1.6 (71 atoms): 150 s on 8 vCPUs (Intel Xeon).", "r²SCAN+rVV10 relaxation of one image across its path, in VASP, 16 runs (71 atoms): 1,750 to 5,806 s each on 16 vCPUs (AMD EPYC, Intel Xeon).", "r²SCAN+rVV10 search for a saddle in VASP, which didn't settle, 2 runs (71 atoms): 23,742 to 25,662 s each on 16 vCPUs (AMD EPYC, Intel Xeon).", "r²SCAN+rVV10 search for a saddle in VASP, with the guest's vibrations and any trials of other spin states there (71 atoms): 11,692 s on 16 vCPUs (AMD EPYC).", "single points in VASP, with any trials of other spin states, by r²SCAN+rVV10, rev-vdW-DF2, RPBE+D3(0), 4 runs (70 to 71 atoms): 2,053 to 7,838 s each on 16 vCPUs (AMD EPYC).", "single points in VASP, with any trials of other spin states, by r²SCAN+rVV10, HSE06+D3(BJ), 4 runs (70 to 71 atoms): 1,492 to 3,644 s each on 32 vCPUs (AMD EPYC, Intel Xeon).", "single points in VASP, with any trials of other spin states, by r²SCAN+rVV10 (70 atoms): 2,330 s on 16 vCPUs (Intel Xeon).", "the guest's vibrations by finite differences, in r²SCAN+rVV10, in VASP (71 atoms): 883 s on 16 vCPUs (AMD EPYC).", "single points in VASP, with any trials of other spin states, by r²SCAN+rVV10, rev-vdW-DF2, RPBE+D3(0), 2 runs (1 to 2 atoms): 145 to 283 s each on 8 vCPUs (AMD EPYC, Intel Xeon).", "single points in VASP, with any trials of other spin states, by r²SCAN+rVV10, HSE06+D3(BJ), 2 runs (1 to 2 atoms): 103 to 165 s each on 8 vCPUs (AMD EPYC, Intel Xeon).", "single points in VASP, with any trials of other spin states, by r²SCAN+rVV10 (1 atoms): 94 s on 8 vCPUs (AMD EPYC).", "r²SCAN+rVV10 relaxation in VASP, with any trials of other spin states (2 atoms): 126 s on 8 vCPUs (AMD EPYC)."]}